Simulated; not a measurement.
{"subject": "Diffusion of one Cu adatom on two layers of pseudomorphic Ru on Ta(110)", "series": ["Adatoms on two layers of pseudomorphic Ru on Ta(110), in which the adatom changes", "Cu adatoms on Ta(110), with a pseudomorphic cap beneath them, in which the cap changes"], "substrate": "The cell has Ru₃₂Ta₄₈ and one adatom, in 11.37 × 11.37 Å at 109°, and is 24.7 Å high. It was cut from the bcc crystal (a = 3.281 Å in PBEsol), with close-packed rows along x, and its lowest 32 atoms are held. The added element's arrangement is a chosen model, begun on the sites that continue the metal's own stacking, and wasn't compared with others, such as mixed, clustered or misfitted ones. The clean slab was relaxed in each semilocal method, also from one random shake, after which it distorted by up to 1.01 Å in PBEsol (which lowers the cell by 10.06 eV) and by up to 0.98 Å in RPBE (which lowers the cell by 10.18 eV). Each method keeps its own lowest structure, and the others' began from r²SCAN+rVV10's. The lowest site's slab was also relaxed without its adatom. That found nothing lower in RPBE. It ended under that clean slab, by 1.93 eV in PBEsol (with atoms moved by up to 1.1 Å) and 5.97 eV in r²SCAN+rVV10 (with atoms moved by up to 1.1 Å). So there adsorption energies count from that reconstructed layer, which this cell's size may select, and whose arrangement the site may or may not share. The clean surface's other values, the changes from it and the names of places are of the first structure. No other reconstruction was tried, whatever the real face does.", "method": {"PBEsol": "Plane-wave PAW in the DFT code, with a cutoff of 420 eV (the middle of a smooth one), 3 × 3 k-points centred on Γ, Gaussian smearing of 0.15 eV extrapolated to zero, and a dipole correction. Sites and saddles were run without spin, unless a test of each found a lower magnetic state. Each site and saddle is converged to 0.03 eV/Å on DFT's own forces, and each saddle's DFT curvature along its path is negative or nearly zero, unless a doubt says otherwise. Forces had an SCF tolerance of 1e-6 eV an atom, which is looser than the default. Each energy had the default, and the program's search for lower electronic states. In a magnetic slab that search keeps the order of the slab's moments.", "r²SCAN+rVV10": "Converged in the same way at its own lattice constant (+0.4%), with a cutoff of 450 eV. Its points began at PBEsol's, and it had no search of its own for other sites or paths.", "RPBE": "Converged in the same way at its own lattice constant (+1.8%), with a cutoff of 420 eV. PBEsol's points didn't give its barriers, so it had a search of its own, from those paths.", "search": "The learned potential PET-MAD-S v1.6.0 and then PET-OMAD-S v1.0.0, corrected to this case's 317 PBEsol points, proposed the structures. From 22 unlike places it found 36 sites and traced 112 paths between sites, and 1 exchange with one surface atom, of which DFT followed the lowest if it came within about 0.6 eV of the hops. Every energy here is DFT's, but which sites a saddle joins, and the stability of each point in other directions, rest on that corrected potential.", "left_out": "The energies have no zero-point or thermal part, and no spin–orbit coupling. The cell is neutral, and the surface has no defects but those named."}, "known_errors": ["No measurement on a strained, capped, alloyed or partly covered metal was compared. Against 87 measured barriers on flat faces, mostly of metals, r²SCAN+rVV10's median error is 26% (0.08 eV), more often too high than too low, which misses our mark of 20%. Between cases that share an adatom or a substrate and differ by over 0.1 eV, it has the right order in 169 of 186 pairs, with a mean error of 47% of the mean difference. The measurements have errors too, and those of different laboratories sometimes differ severalfold. On the 67 that all three have, the median errors are 25% in r²SCAN+rVV10, 26% in PBEsol and 19% in RPBE.", "Against 26 measured adsorption energies of metal atoms, nearly all on metals, r²SCAN+rVV10's median error is 26% (0.53 eV; always guessing the measured median gives 15%), and it binds too strongly in 21. That misses our mark of 10%.", "A harder search from other starts, begun on another potential, was made for 24 random cases of this sort. It changed none of 31 barriers by over 0.03 eV, and 2 more had a value in only one of the searches. Rearranged structures are only met by chance, and it met one over 0.1 eV below the usual search's lowest in 1 of those cases. In one its lowest site was 1.6 eV (20%) higher.", "In 15 random cases on flat metals, two more layers with a finer k-mesh and more vacuum changed barriers by a mean of 0.01 eV (2% of their mean size) and at most 0.03 eV, and adsorption energies by a mean of 0.04 eV (1% or less of their mean size) and at most 0.14 eV. In 1 case the larger cell gave no barrier. In one more the two cells' lowest sites were unlike structures, 2.8 eV apart.", "In 11 random cases on flat metals, a wider cell changed barriers by a mean of 0.01 eV (3% of their mean size) and at most 0.07 eV, and adsorption energies by a mean of 0.04 eV (1% of their mean size) and at most 0.11 eV. In one more the two cells' lowest sites were unlike structures, 1.1 eV apart."], "meanings": "An adsorption energy is from the clean slab and the free atom, and is negative where the atom binds. A barrier for hopping is the highest saddle on the lowest route that was found from the adatom's lowest site to a copy of it, less that site's energy. A structure counts as rearranged, and not as a site, if an atom of the slab has left its place, or if the adatom lies over 2 Å below where it would touch the slab from above (by covalent radii). In an exchange the adatom takes a surface atom's place, and that atom becomes the adatom. Its barrier also counts from the lowest site.", "doubts": ["Some of these results are doubtful; see the notes after them."], "energies_eV": {"barrier for hopping, in the easiest direction": {"PBEsol": 0.212, "RPBE": 0.156}, "barrier for hopping, in any other direction": {"RPBE": 0.702}, "barrier for exchange with a surface atom": {"RPBE": 0.994}, "adsorption energy": {"PBEsol": -4.143, "RPBE": -3.143}, "adsorption energy in the rearranged structure": {"PBEsol": -4.217}}, "not_found": ["r²SCAN+rVV10 lacks a value where it didn't converge on such a point near the leading method's.", "r²SCAN+rVV10 lacks a value where a point relaxed away to another place.", "The barrier for hopping in any other direction isn't given in PBEsol, as PBEsol's lowest route is at its top mostly a shift of the whole reconstructed layer, and not a move of the adatom. That route's top lies 2.05 eV above the site.", "The barrier for exchange with a surface atom isn't given in PBEsol, as PBEsol's lowest route ends halfway, with the two atoms sharing one place, and the rest of the way may be far higher. That route's top lies 1.23 eV above the site.", "The energy after an exchange from the adatom's lowest site isn't given in PBEsol, as that exchange was followed only halfway."], "agreement_between_methods": ["The barrier for hopping spans 0.056 eV among these 2 methods, or 30% of their mean size.", "The adsorption energy spans 1.000 eV among these 2 methods, or 27% of their mean size.", "They agree on the sign of each energy that more than one of them gives."], "rates_per_second": {"about": "At 25, 100, 250 and 400 °C, for crossing one copy of that saddle from the site that its barrier counts from, by transition-state theory with no tunnelling or recrossing. Every method takes PBEsol's prefactors, which treat the adatom alone, on a held slab, as a quantum harmonic oscillator. The prefactors haven't been checked against measurements, and an error of 0.1 eV in a barrier changes a rate 49-fold at 25 °C and 5.6-fold at 400 °C.", "hopping, in the easiest direction": {"prefactor": "2.5e12, 2.5e12, 2.5e12, 2.5e12 (from vibrations of 2.8, 4.2 and 5.6 THz at the site, and 4.5 and 5.7 THz across the saddle)", "note": "The barrier is under 3 kT from 400 °C in RPBE. The motion is then no longer by separate hops, and the rate is only a scale.", "PBEsol": "6.6e8, 3.4e9, 2.3e10, 6.5e10", "RPBE": "5.8e9, 2.0e10, 7.9e10, 1.7e11", "fastest_over_slowest": "8.8, 5.7, 3.5, 2.6"}, "hopping, in any other direction": {"prefactor": "2.5e12, 2.5e12, 2.5e12, 2.5e12 (assumed to be that for hopping in the easiest direction, so these rates may be tenfold off or more)", "RPBE": "3.4e0, 8.3e2, 4.3e5, 1.4e7"}, "exchange with a surface atom": {"prefactor": "2.5e12, 2.5e12, 2.5e12, 2.5e12 (assumed to be that for hopping in the easiest direction, so these rates may be tenfold off or more)", "RPBE": "4.0e-5, 9.5e-2, 6.7e2, 9.1e4"}}, "routes_in_PBEsol": {"barrier for hopping, in the easiest direction": "The route runs across [001]. On the corrected potential the route has 4 moves, of 1.0, 2.0, 1.0 and 2.0 Å, and advances by (5.7, 0.0) Å."}, "sites_and_saddles_in_PBEsol": {"lowest site": {"nearest_neighbours_A": "1 Ru at 2.43, 1 Ru at 2.48, 1 Ru at 2.52, 1 Ru at 2.65", "height_over_the_clean_slab's_outermost_atom_A": 0.48, "most_displaced_atom_of_the_slab": "Ru, by 1.17 Å, with its neighbours 2 Ru at 2.52, 1 Cu at 2.52, 1 Ru at 2.56, 1 Ru at 2.63, 1 Ru at 2.70, 1 Ru at 2.83, 1 Ru at 2.90 Å", "adatom's_Bader_charge_e": -0.01, "adatom's_Hirshfeld_moment_muB": 0.0, "atoms_around_the_adatom_A": "Cu 0.00 0.00 0.00; Ru -0.34 -1.86 -1.53; Ru 1.44 1.95 -0.51; Ru -1.46 1.98 -0.51; Ru 1.01 0.05 -2.45; Ru -1.76 0.07 -2.40; Ru 2.50 -1.72 -1.46; Ru -0.04 2.43 -2.54; Ru -3.18 -1.73 -1.47; Ru 0.11 4.09 -0.60"}, "saddle of the hop in the easiest direction": {"energy_over_the_lowest_site_eV": 0.212, "nearest_neighbours_A": "1 Ru at 2.40, 1 Ru at 2.42, 1 Ru at 2.66", "height_over_the_clean_slab's_outermost_atom_A": 0.58, "most_displaced_atom_of_the_slab": "Ru, by 1.16 Å, with its neighbours 1 Cu at 2.40, 1 Ru at 2.48, 1 Ru at 2.51, 1 Ru at 2.55, 1 Ru at 2.58, 1 Ru at 2.78, 1 Ru at 2.80, 1 Ru at 2.85 Å", "adatom's_Bader_charge_e": 0.0, "adatom's_Hirshfeld_moment_muB": 0.0, "adatom's_rough_share_of_the_motion_along_the_path": 0.95, "atoms_around_the_adatom_A": "Cu 0.00 0.00 0.00; Ru -0.52 2.26 -0.61; Ru 0.65 -1.66 -1.64; Ru -0.81 0.26 -2.52; Ru -2.21 -1.53 -1.53; Ru 2.27 2.04 -0.61; Ru 1.95 0.23 -2.55; Ru 0.87 2.60 -2.67; Ru -3.37 2.09 -0.63; Ru 3.46 -1.55 -1.58"}, "saddle of the hop in another direction, whose barrier isn't given": {"energy_over_the_lowest_site_eV": 2.049, "place": "1.1 Å from a long bridge (the lattice's own site)", "nearest_neighbours_A": "1 Ru at 2.50, 1 Ru at 2.51, 1 Ru at 2.52, 1 Ru at 2.57, 1 Ru at 2.90", "height_over_the_clean_slab's_outermost_atom_A": 0.84, "most_displaced_atom_of_the_slab": "Ru, by 0.44 Å", "adatom's_Bader_charge_e": -0.04, "adatom's_Hirshfeld_moment_muB": 0.0, "adatom's_rough_share_of_the_motion_along_the_path": 0.0, "atoms_around_the_adatom_A": "Cu 0.00 0.00 0.00; Ru -1.52 1.03 -1.69; Ru 1.44 1.02 -1.78; Ru -1.33 -1.98 -0.81; Ru 1.54 -1.88 -0.83; Ru 0.03 -0.79 -2.79; Ru -2.71 -0.83 -2.76; Ru -0.22 2.83 -2.80; Ru 2.97 -0.84 -2.79"}, "saddle of the exchange, whose barrier isn't given": {"energy_over_the_lowest_site_eV": 1.23, "nearest_neighbours_A": "1 Ru at 2.48, 1 Ru at 2.50, 1 Ru at 2.53, 1 Ru at 2.56", "height_over_the_clean_slab's_outermost_atom_A": 0.36, "most_displaced_atom_of_the_slab": "Ru, by 1.12 Å, with its neighbours 1 Cu at 2.48, 1 Ru at 2.54, 1 Ru at 2.55, 1 Ru at 2.57, 1 Ru at 2.60, 2 Ru at 2.68 Å", "adatom's_Bader_charge_e": -0.04, "adatom's_Hirshfeld_moment_muB": 0.0, "adatom's_rough_share_of_the_motion_along_the_path": 0.06, "atoms_around_the_adatom_A": "Cu 0.00 0.00 0.00; Ru -1.83 1.62 -0.40; Ru 2.09 1.32 -0.36; Ru 0.71 -0.26 -2.42; Ru -0.66 -2.07 -1.35; Ru -2.12 -0.22 -2.33; Ru -0.30 2.08 -2.41; Ru 2.16 -2.00 -1.30; Ru -0.26 3.69 -0.46; Ru 2.35 2.15 -2.66; Ru 3.50 -0.18 -2.28"}, "halfway structure of the exchange": {"energy_over_the_lowest_site_eV": -0.074, "nearest_neighbours_A": "1 Ru at 2.55, 1 Ru at 2.57, 1 Ru at 2.60, 1 Ru at 2.66, 2 Ru at 2.76, 1 Ru at 2.88", "height_over_the_clean_slab's_outermost_atom_A": 0.02, "most_displaced_atom_of_the_slab": "Ru, by 1.89 Å, with its neighbours 1 Ru at 2.41, 1 Ru at 2.46, 1 Ru at 2.54, 1 Ru at 2.55, 1 Ru at 2.59, 1 Ru at 2.63 Å", "adatom's_Bader_charge_e": 0.02, "adatom's_Hirshfeld_moment_muB": 0.0, "atoms_around_the_adatom_A": "Cu 0.00 0.00 0.00; Ru -1.24 -0.48 -2.18; Ru 1.36 -2.18 -0.15; Ru 1.40 -0.50 -2.14; Ru -1.41 -2.25 -0.11; Ru 0.37 1.84 -2.02; Ru -2.75 -0.19 -0.16; Ru 2.87 0.00 -0.13; Ru -2.58 1.80 -1.81; Ru -0.08 -2.93 -2.16; Ru -1.12 3.61 -0.98; Ru 3.17 1.82 -1.99; Ru 1.72 3.66 -1.02"}, "other site 1": {"energy_over_the_lowest_site_eV": 0.0, "nearest_neighbours_A": "1 Ru at 2.43, 1 Ru at 2.48, 1 Ru at 2.51, 1 Ru at 2.65", "height_over_the_clean_slab's_outermost_atom_A": 0.47, "most_displaced_atom_of_the_slab": "Ru, by 1.12 Å, with its neighbours 1 Ru at 2.51, 1 Ru at 2.53, 1 Ru at 2.55, 1 Ru at 2.62, 1 Ru at 2.66, 1 Ru at 2.82, 1 Ru at 2.86 Å", "adatom's_Bader_charge_e": -0.01, "adatom's_Hirshfeld_moment_muB": 0.0, "atoms_around_the_adatom_A": "Cu 0.00 0.00 0.00; Ru -0.31 -1.87 -1.53; Ru 1.46 1.94 -0.50; Ru -1.45 1.98 -0.50; Ru 1.03 0.04 -2.44; Ru -1.74 0.07 -2.39; Ru 2.52 -1.73 -1.45; Ru -0.02 2.42 -2.53; Ru -3.15 -1.74 -1.46; Ru 0.14 4.08 -0.59"}, "other site 2": {"energy_over_the_lowest_site_eV": 0.028, "nearest_neighbours_A": "1 Ru at 2.43, 1 Ru at 2.49, 1 Ru at 2.61, 1 Ru at 2.63", "height_over_the_clean_slab's_outermost_atom_A": 0.59, "most_displaced_atom_of_the_slab": "Ru, by 1.14 Å, with its neighbours 1 Cu at 2.43, 1 Ru at 2.51, 1 Ru at 2.52, 1 Ru at 2.55, 1 Ru at 2.61, 1 Ru at 2.76, 2 Ru at 2.83 Å", "adatom's_Bader_charge_e": -0.02, "adatom's_Hirshfeld_moment_muB": 0.0, "atoms_around_the_adatom_A": "Cu 0.00 0.00 0.00; Ru 0.50 2.30 -0.63; Ru -1.29 -1.43 -1.58; Ru 0.11 0.38 -2.58; Ru 1.60 -1.41 -1.55; Ru -2.33 2.18 -0.64; Ru -2.73 0.39 -2.55; Ru 2.97 0.39 -2.53; Ru -0.96 2.75 -2.67; Ru 3.32 2.22 -0.64; Ru 0.19 -3.23 -2.59"}, "other site 3": {"energy_over_the_lowest_site_eV": 0.028, "nearest_neighbours_A": "1 Ru at 2.43, 1 Ru at 2.49, 1 Ru at 2.61, 1 Ru at 2.64", "height_over_the_clean_slab's_outermost_atom_A": 0.59, "most_displaced_atom_of_the_slab": "Ru, by 1.12 Å, with its neighbours 1 Ru at 2.52, 1 Ru at 2.53, 1 Ru at 2.56, 1 Ru at 2.62, 1 Ru at 2.65, 1 Ru at 2.83, 1 Ru at 2.84 Å", "adatom's_Bader_charge_e": -0.02, "adatom's_Hirshfeld_moment_muB": 0.0, "atoms_around_the_adatom_A": "Cu 0.00 0.00 0.00; Ru 0.52 2.29 -0.63; Ru -1.27 -1.44 -1.59; Ru 0.13 0.38 -2.58; Ru 1.62 -1.41 -1.55; Ru -2.30 2.17 -0.64; Ru -2.70 0.38 -2.55; Ru 3.00 0.38 -2.53; Ru -0.94 2.74 -2.67; Ru 3.34 2.21 -0.64; Ru 0.22 -3.23 -2.59"}}, "in_the_other_searches": {"RPBE": {"lowest site": {"nearest_neighbours_A": "1 Ru at 2.50, 1 Ru at 2.54, 1 Ru at 2.61, 1 Ru at 2.76", "size_of_the_adatom's_moment_muB": 0.0}, "saddle of the easiest hop": {"nearest_neighbours_A": "1 Ru at 2.46, 1 Ru at 2.49, 1 Ru at 2.76", "size_of_the_adatom's_moment_muB": 0.0}}}, "clean_surface": {"work_function_eV": {"PBEsol": 4.77, "r²SCAN+rVV10": 4.79, "RPBE": 4.48}, "top_layer's_d_band_centre_from_the_Fermi_level_eV": {"PBEsol": {"Ru": -1.29}}, "largest_Hirshfeld_moment_of_an_atom_muB": {"PBEsol": 0.0, "r²SCAN+rVV10": 2.07, "RPBE": 0.0}}, "free_atom": {"moment_muB": {"PBEsol": 1.0, "r²SCAN+rVV10": 1.0, "RPBE": 1.0}}, "notes_on_the_results": {"doubts": ["The search met a structure in which the atom has gone beneath the surface, or displaced or reacted with its atoms, and which is 0.07 eV lower in PBEsol. So any barriers are those of a metastable adatom, and the barrier to that structure, which isn't given in PBEsol, may be lower.", "At the lowest site the atom lies at least partly within the top layer, so it is no ordinary adatom, and a hop's barrier includes its climb out.", "At the saddle of the exchange an atom far from the adatom has moved by 0.4 Å, so its energy probably depends on the cell's size.", "For the clean slab, the program warned in r²SCAN+rVV10 that it couldn't confirm the electronic state as the lowest.", "The clean slab is magnetic in r²SCAN+rVV10 (up to 2.07 μB on an atom), but not in PBEsol and RPBE. That magnetism may be an error of the functional, which its values then carry.", "The clean slab takes another structure in PBEsol and RPBE than in r²SCAN+rVV10, so their values are for unlike surfaces."]}, "run_times": ["r²SCAN+rVV10 relaxation of a bulk metal in the DFT code (1 atoms): 12 s on 8 vCPUs (AMD EPYC).", "r²SCAN+rVV10 relaxation of a clean slab (80 atoms): 2,605 s on 16 vCPUs (AMD EPYC).", "PBEsol relaxation of a bulk metal in the DFT code (1 atoms): 8 s on 8 vCPUs (AMD EPYC).", "PBEsol relaxation of a clean slab, 2 runs (80 atoms): 150 to 1,646 s each on 16 vCPUs (AMD EPYC).", "search for sites and paths on the learned potential PET-MAD-S v1.6.0 (81 atoms): 6,549 s on 8 vCPUs (AMD EPYC).", "PBEsol single points that steer the search in the DFT code, 35 runs (81 atoms): 77 to 853 s each on 16 vCPUs (AMD EPYC, AMD EPYC 9755, AMD EPYC 9R45, Intel Xeon, Intel Xeon 6975P-C).", "search for sites and paths on the learned potential PET-OMAD-S v1.0.0, corrected to the DFT points so far, 20 runs (81 atoms): 374 to 21,808 s each on 16 vCPUs (AMD EPYC, Intel Xeon).", "PBEsol points that settle a minimum, and its search for lower states, in the DFT code, 8 runs (81 atoms): 592 to 1,940 s each on 16 vCPUs (AMD EPYC, AMD EPYC 9755, Intel Xeon).", "PBEsol points that settle a saddle, and its search for lower states, in the DFT code, 32 runs (81 atoms): 176 to 3,899 s each on 16 vCPUs (AMD EPYC, AMD EPYC 9755, Intel Xeon, Intel Xeon 6975P-C).", "PBEsol single point of a clean slab, with the search for lower states, in the DFT code (80 atoms): 521 s on 16 vCPUs (AMD EPYC).", "PBEsol states of a free atom in the DFT code (1 atoms): 11 s on 8 vCPUs (AMD EPYC).", "PBEsol single points for the adatom's vibrations in the DFT code, 2 runs (81 atoms): 601 to 640 s each on 16 vCPUs (AMD EPYC 9755, Intel Xeon 6975P-C).", "r²SCAN+rVV10 single point of a clean slab, with the search for lower states, in the DFT code (80 atoms): 2,593 s on 16 vCPUs (Intel Xeon).", "r²SCAN+rVV10 states of a free atom in the DFT code (1 atoms): 31 s on 8 vCPUs (AMD EPYC).", "r²SCAN+rVV10 points that settle a saddle, and its search for lower states, in the DFT code, 5 runs (81 atoms): 2,694 to 11,190 s each on 16 vCPUs (Intel Xeon 6975P-C, Intel Xeon Platinum 8259CL, Intel Xeon Platinum 8488C).", "r²SCAN+rVV10 points that settle a minimum, and its search for lower states, in the DFT code, 3 runs (81 atoms): 12,172 to 18,826 s each on 32 vCPUs (AMD EPYC 9755, Intel Xeon 6975P-C, Intel Xeon Platinum 8488C).", "r²SCAN+rVV10 single points that steer the search in the DFT code, 6 runs (81 atoms): 1,907 to 5,578 s each on 16 vCPUs (AMD EPYC 9755, Intel Xeon 6975P-C).", "RPBE relaxation of a bulk metal in the DFT code (1 atoms): 9 s on 8 vCPUs (AMD EPYC).", "RPBE relaxation of a clean slab, 2 runs (80 atoms): 104 to 5,172 s each on 16 vCPUs (AMD EPYC).", "RPBE single point of a clean slab, with the search for lower states, in the DFT code (80 atoms): 2,000 s on 16 vCPUs (Intel Xeon).", "RPBE states of a free atom in the DFT code (1 atoms): 11 s on 8 vCPUs (AMD EPYC).", "RPBE points that settle a saddle, and its search for lower states, in the DFT code, 15 runs (81 atoms): 394 to 2,413 s each on 16 vCPUs (AMD EPYC 9755, Intel Xeon 6975P-C, Intel Xeon Platinum 8488C).", "RPBE points that settle a minimum, and its search for lower states, in the DFT code, 7 runs (81 atoms): 1,076 to 6,160 s each on 16 vCPUs (AMD EPYC 9755, Intel Xeon 6975P-C, Intel Xeon Platinum 8259CL, Intel Xeon Platinum 8488C).", "RPBE single points that steer the search in the DFT code, 10 runs (81 atoms): 111 to 1,125 s each on 16 vCPUs (AMD EPYC 9755, Intel Xeon 6975P-C, Intel Xeon Platinum 8124M, Intel Xeon Platinum 8259CL, Intel Xeon Platinum 8488C).", "search for sites and paths on the learned potential PET-OMat-S v1.0.0, corrected to the DFT points so far, 5 runs (81 atoms): 244 to 523 s each on 8 vCPUs (AMD EPYC, Intel Xeon).", "PBEsol points that settle a minimum, and its search for lower states, in the DFT code, 2 runs (81 atoms): 71 to 121 s each on one H100.", "r²SCAN+rVV10 points that settle a minimum, and its search for lower states, in the DFT code (81 atoms): 517 s on one H100.", "RPBE points that settle a minimum, and its search for lower states, in the DFT code (81 atoms): 78 s on one H100.", "PBEsol relaxation of a clean slab (80 atoms): 16 s on one H100.", "PBEsol single point of a clean slab, with the search for lower states, in the DFT code (80 atoms): 29 s on one H100.", "r²SCAN+rVV10 relaxation of a clean slab (80 atoms): 113 s on one H100.", "r²SCAN+rVV10 single point of a clean slab, with the search for lower states, in the DFT code (80 atoms): 183 s on one H100.", "RPBE relaxation of a clean slab (80 atoms): 19 s on one H100.", "RPBE single point of a clean slab, with the search for lower states, in the DFT code (80 atoms): 34 s on one H100."]}